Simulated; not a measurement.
{"material": "amorphous Si₆₃Sr₂₁K₁₆ oxide", "nominal_atomic_percent": {"K": 6.27, "O": 60.78, "Si": 24.71, "Sr": 8.24}, "how_its_cells_were_made": "The learned potential PET-MAD-S 1.6 cooled 6 melts of about 98 atoms (starting temperature 3800 to 4300 K) at 84 to 95 K/ps, with its pressure corrected to DFT's, to 45% of their starting temperature, and then to 300 K in a few ps. VASP, in r²SCAN+rVV10 without spin, then relaxed each glass's atoms and volume at 0 K. Springs kept the hot anions from pairing. So fast a quench leaves more disorder than a real glass has, and the composition may really crystallise or unmix.", "cell": "Number 6 of 6. One cell's values scatter about the glass's.", "atoms_in_the_cell": {"K": 6, "O": 59, "Si": 24, "Sr": 8}, "structure": {"method": "A learned potential's quench, last relaxed in r²SCAN+rVV10 by our DFT code.", "cubic_cell_side_angstrom": 11.453, "positions_angstrom": {"K": [[8.91, 9.67, 7.72], [6.51, 10.52, 5.14], [0.18, 4.55, 7.78], [2.17, 0.25, 3.17], [6.04, 11.17, 1.29], [10.78, 1.89, 11.22]], "O": [[4.75, 4.17, 6.17], [10.85, 1.73, 6.44], [7.28, 6.39, 1.75], [10.46, 8.25, 9.67], [4.57, 1.99, 1.99], [6.78, 5.22, 10.97], [3.21, 5.53, 9.97], [9.94, 9.49, 0.48], [6.21, 7.75, 11.1], [4.02, 2.71, 8.63], [6.24, 1.6, 5.8], [8.11, 3.21, 10.26], [8.67, 2.93, 5.45], [0.72, 11.12, 0.46], [6.28, 8.39, 8.54], [0.11, 10.69, 4.86], [1.85, 3.21, 10.02], [10.47, 4.14, 1.37], [5.23, 6.53, 6.96], [9.34, 0.66, 4.49], [4.69, 9.1, 6.51], [3.74, 7.76, 8.7], [2.09, 8.65, 6.14], [2.44, 7.49, 2.25], [2.25, 0.78, 8.75], [7.53, 3.4, 1.49], [0.43, 9.09, 2.18], [1.23, 5.13, 0.23], [4.94, 7.3, 2.45], [9.25, 9.52, 4.18], [3.38, 6.05, 4.83], [8.03, 9.36, 10.16], [1.37, 9.44, 9.18], [8.76, 7.11, 11.26], [1.13, 7.98, 11.35], [8.84, 5.2, 8.4], [8.45, 0.97, 7.2], [7.35, 3.24, 7.7], [3.73, 9.01, 4.05], [11.0, 2.75, 4.03], [0.09, 6.54, 1.99], [2.27, 2.81, 4.62], [10.39, 11.16, 2.43], [9.88, 2.71, 8.59], [5.44, 10.21, 10.35], [7.9, 8.18, 6.04], [1.31, 4.35, 2.78], [10.57, 0.06, 8.53], [3.53, 3.92, 0.54], [5.7, 2.87, 11.08], [3.21, 11.06, 5.66], [3.53, 1.48, 10.98], [3.83, 9.66, 1.51], [1.15, 6.84, 8.99], [2.86, 5.61, 7.41], [7.13, 8.24, 3.56], [0.49, 4.84, 5.27], [6.4, 5.62, 4.02], [9.25, 6.73, 4.33]], "Si": [[3.34, 9.46, 5.58], [10.02, 2.01, 5.06], [8.59, 3.69, 8.78], [7.54, 2.14, 6.46], [8.48, 8.13, 4.55], [2.44, 4.44, 10.92], [4.37, 2.48, 0.52], [1.03, 7.76, 1.49], [4.99, 8.01, 7.65], [3.78, 8.45, 2.52], [0.64, 8.21, 9.78], [9.97, 1.28, 7.78], [2.71, 6.51, 8.74], [10.24, 10.8, 4.02], [6.38, 6.89, 3.05], [7.1, 3.64, 0.01], [11.14, 10.28, 1.29], [9.31, 8.57, 10.79], [6.4, 9.02, 10.07], [2.9, 1.99, 9.5], [0.96, 3.68, 4.29], [0.34, 4.95, 1.59], [4.02, 5.57, 6.19], [7.25, 6.63, 0.17]], "Sr": [[1.08, 10.78, 7.17], [5.4, 4.46, 8.81], [8.82, 4.62, 3.02], [4.2, 4.16, 3.43], [2.9, 10.44, 10.77], [7.69, 5.8, 6.24], [1.12, 7.05, 4.63], [3.84, 1.85, 6.35]]}}, "density": {"method": "The volume that VASP's r²SCAN+rVV10 gave after the learned potential's quench.", "known_error": "It was 4% from the measured density (root mean square) in 45 oxide glasses and dense films.", "g_per_cm3": 2.82}, "thermal_conductivity": {"method": "Calculated by the harmonic theory of Allen and Feldman, in r²SCAN+rVV10 without spin, by our plane-wave PAW DFT code. That relaxed the cell's atoms again at its volume, to 0.003 eV/Å, and found its force constants by perturbation theory, at 500 eV and Γ. They were interpolated to 4×4×4 wavevectors, with the long-ranged forces of the Born charges. A mode's diffusivity sums its couplings to the others by the heat flux, and we gave that sum's delta function a Gaussian's standard deviation of 1.3 meV, which is four spacings of the lower half of the modes. The modes have Bose–Einstein statistics, and the structure is frozen at every temperature. Anharmonicity, the long free paths of sound waves, any electrons' heat and a film's interfaces are left out.", "known_error": "It usually reads low, and it failed its check on films. For about 55 bulk oxide glasses at room temperature, it gave a median 0.8 of the measured value, and 0.65 to 1.1 for eight in ten. About a quarter of those were measured as diffusivities, which we multiplied by our own heat capacities. For 19 oxide and nitride films the median was 0.8 too, but that range was 0.5 to 1.6, and it predicted the changes between one laboratory's films no better than assuming none. In–Zn and In–Ga–Zn oxides read 0.45 to 0.75, and no oxide of Hf or Zr could be checked. Other temperatures are nearly unchecked, and the cold values can be much lower still, as Si₃N₄'s was at 100 K.", "cautions": ["Some of these results are doubtful; see the notes after them."], "at_300_k_w_per_m_k": 0.614, "along_x_y_and_z_at_300_k_w_per_m_k": [0.677, 0.501, 0.665], "by_temperature_w_per_m_k": {"100 K": 0.367, "150 K": 0.463, "200 K": 0.529, "250 K": 0.577, "300 K": 0.614, "400 K": 0.667, "500 K": 0.701, "600 K": 0.723}, "notes_on_the_results": {"cautions": ["In this cell, some interpolated modes away from Γ are imaginary, and are left out."]}}, "dielectric_response": {"method": "Perturbation theory in r²SCAN+rVV10 by our DFT code, on a shifted 2×2×2 mesh, with the ions' part from the harmonic modes at Γ. One soft mode can dominate that part in a cell.", "known_error": "These weren't themselves checked against measurements. In 356 oxide cells both constants were a median 2% above those of a method in VASP, whose static constant erred by about 25% against measured oxides. That one was 1.6 to 1.8 times too high for five of nine films with much La or Zr, and only 0.4 to 0.6 of the four highest measured constants, those of Nb₂O₅, SrTa₂O₆, LaLuO₃ and a bismuth borate.", "electronic_dielectric_constant": 2.38, "static_dielectric_constant": 7.55, "mean_born_charges_e": {"K": 1.19, "O": -1.67, "Si": 3.01, "Sr": 2.39}}, "run_times": ["r²SCAN+rVV10 relaxation, perturbation theory with a field and Allen–Feldman sums in our DFT code (97 atoms): 518 s on 16 vCPUs (AMD EPYC)."]}